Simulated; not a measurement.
{"formula": "Sr6Al7O16F", "space_group": "I-42d", "property": "doping limits", "method": {"name": "r²SCAN supercells of the charged native defects, at one k-point, corrected for their size, and set against HSE06's band edges", "program": "VASP 6.6.1, with our DFT code for the band edges and the permittivity, and pydefect 0.10.1 for the correction", "known_error": "Where two crystals' limits differed by 0.75 eV or more, the one with the lower value had reached the higher measured carrier density in 26 of 26 p-type pairs, mostly against three oxides, and 36 of 47 n-type ones, and in wide gaps the limits can be too hopeful by 0.7 eV or more."}, "notes": ["The limits are from vacancies of Sr, Al, O and F; interstitial Sr, Al, O and F; the antisites F on O, F on Sr, F on Al, O on Sr, O on Al, Sr on F, Sr on O, Al on F, Al on O, Al on Sr and O on F. Of the sites of O, only three were calculated. Net charges are in brackets, with any spin. With its electrons paired, each is taken at its usual charges, or, if it has none, at growing charges of both signs, up to one that is too great for it, and beyond 4 only as far as its ions' full charges lead. Unpaired electrons are tried where one of those states has a level for them. A listed state needn't be the defect's stable one anywhere in the gap, and at a high charge may include carriers that the host traps beside it. The supercell has 60 atoms, and its images lie 10.7 Å apart. There, at one mean-value k-point, away from Γ, VASP relaxed 214 defect structures with PBEsol, and then, with r²SCAN, each defect's best at each charge that it held. A relaxation stops, often at its first step in the second functional, once it is predicted to gain under 4 meV more in the first or 8 meV in the second, and that gain is counted. One that runs out of steps may have up to 50 meV left. The size correction (after Kumagai and Oba) uses a static permittivity of 9.0 to 9.4 by axis.", "A limit is the Fermi level at which the first of these native defects costs nothing, and says nothing of whether a dopant dissolves or is shallow. The growth may be as rich in F as the element is at 0 K, and isn't limited by the hot gas.", "The remaining notes are on the crystal's structure and ground state.", "The gap in r²SCAN is typically 20 to 30% too narrow, by our tests."], "caution": "Some of these results are doubtful; see the notes after them.", "structure": {"cell": {"a": 12.376, "c": 12.187}, "sites": [["Sr", "8c", 0, 0, 0.2993], ["Sr", "8d", 0.1057, 0.25, 0.125], ["Sr", "8d", 0.6403, 0.25, 0.125], ["Al", "4a", 0, 0, 0], ["Al", "8d", 0.3731, 0.25, 0.125], ["Al", "16e", 0.0163, 0.7301, 0.392], ["O", "16e", 0.0378, 0.2021, 0.7262], ["O", "16e", 0.048, 0.6021, 0.3373], ["O", "16e", 0.0669, 0.1907, 0.3119], ["O", "16e", 0.1474, 0.7153, 0.8309], ["F", "4b", 0, 0, 0.5]], "relaxed_in": "r²SCAN", "starting_structure": "a guess, made by putting other elements into another crystal's structure, and relaxing or resizing it with learned potentials"}, "values": {"host_band_gap_eV": 5.26, "p_type_limit_above_valence_band_eV": 2.83, "n_type_limit_below_conduction_band_eV": -0.06, "growth_for_these_limits": "the best for each doping", "are_only_lower_bounds": true}, "ground_state": {"method": "r²SCAN", "program": "our DFT code", "energy_above_hull_meV_per_atom": 1, "magnetic_order": "none"}, "notes_on_the_results": {"notes": ["Aligned by the mean electrostatic potential, HSE06's valence-band top lies 0.79 eV below r²SCAN's, and its conduction-band bottom 0.30 eV above r²SCAN's, whose gap is 4.17 eV with the supercell's settings. The chemical potentials are bounded by the crystal's competing phases, calculated in our DFT code with r²SCAN at 0 K, and by O₂ at 1000 K and 1 bar, with free energies from CODATA and the NIST-JANAF tables. Any lower form of its own formula is ignored.", "p-type limit: 2.83 eV, counted from the valence-band top into the gap. With the Fermi level there, the F vacancy (+) costs nothing. This is in the growth that favours p-type doping most, with chemical potentials, counted from the elements at 0 K, of −4.95 eV for Sr, −7.00 eV for Al, −1.10 eV for O and −3.92 eV for F, in equilibrium with O₂ gas at 1000 K and 1 bar, solid Sr₃Al₄O₉ (structure by analogy), solid Sr₂Al₃O₆F (structure by analogy) and solid Sr₃AlO₄F from the Materials Project. The limit depends on how stable solid Sr₃Al₄O₉ and solid Sr₂Al₃O₆F really are, for which only a predicted structure was used.", "In that growth, with the Fermi level at the valence-band top, the formation energies, in the order in which the donors would pin it, are −2.83 eV for the F vacancy (+), −3.64 eV for the O vacancy (2+), −4.16 eV for Sr on F (3+), −1.20 eV for F on O (+), −2.21 eV for Sr on O (4+), −0.25 eV for Al on F (3+, spin 1/2), −0.03 eV for Sr on F (2+, spin 1/2), −0.04 eV for Sr on O (3+, spin 1/2), 1.41 eV for Al on O (4+, spin 1/2), 2.38 eV for Al on O (3+), 0.80 eV for Al on Sr (+), 2.34 eV for Al on F (2+), 3.19 eV for Sr on O (2+), 4.34 eV for O on Al (2+, spin 3/2), 6.18 eV for Al on O (2+, spin 1/2), 7.47 eV for O on Sr (2+), 4.79 eV for Sr on F (+, spin 1), 5.39 eV for O on Al (+), 7.09 eV for O on Sr (+, spin 1/2), 7.88 eV for F on Al (+, spin 1/2) and 10.23 eV for Al on O (+). Where a defect costs more at a greater charge, by these energies it never takes that charge with the Fermi level in the gap. For interstitial Sr (2+), interstitial Al (3+), a lower form of O on Sr (2+), a lower form of Sr on O (2+), Al on F (4+) and Al on O (5+) there is only a rough estimate from PBEsol, by which each would pin the Fermi level later. Around the F vacancy (+), its 2 nearest Sr (at first 2.45 Å away) move about 0.35 Å outwards.", "n-type limit: −0.06 eV, counted from the conduction-band bottom into the gap, and so inside the band. Only with the Fermi level there would interstitial F (−) cost nothing. In a gap this wide, the error in that edge leaves it open whether n-type doping is hindered. This is in the growth that favours n-type doping most, with chemical potentials, counted from the elements at 0 K, of −0.74 eV for Sr, −0.68 eV for Al, −5.31 eV for O and −6.03 eV for F, in equilibrium with solid Sr₃Al₄O₉ (structure by analogy), solid Sr₂Al₃O₆F (structure by analogy), solid Sr₃AlO₄F from the Materials Project and solid Sr₆Al₇O₁₆ (structure by analogy). The limit depends on how stable solid Sr₃Al₄O₉, solid Sr₂Al₃O₆F and solid Sr₆Al₇O₁₆ really are, for which only a predicted structure was used.", "In that growth, with the Fermi level at the conduction-band bottom, the formation energies, in the order in which the acceptors would pin it, are 0.06 eV for interstitial F (−), 1.56 eV for the Sr vacancy (2−), 1.56 eV for interstitial O (2−), 3.28 eV for F on Sr (3−), 5.17 eV for F on Al (4−), 1.30 eV for O on F (−), 5.42 eV for O on Sr (4−), 7.54 eV for Al on F (4−), 6.40 eV for O on Sr (3−, spin 1/2), 6.44 eV for Al on O (3−), 4.32 eV for Al on F (2−, spin 1), 6.68 eV for F on Al (3−, spin 1/2), 4.84 eV for Al on O (2−, spin 3/2), 5.79 eV for F on Sr (2−, spin 1/2), 5.89 eV for the Al vacancy (2−, spin 1/2), 9.50 eV for O on Al (3−), 3.32 eV for interstitial O (−, spin 1/2), 3.58 eV for Al on F (−, spin 3/2), 7.66 eV for O on Sr (2−), 4.46 eV for Al on O (−), 13.06 eV for F on Al (2−), 10.01 eV for F on Sr (−), 11.10 eV for O on Sr (−, spin 1/2), 13.92 eV for O on Al (−) and 15.62 eV for F on Al (−, spin 1/2). Where a defect costs more at a greater charge, by these energies it never takes that charge with the Fermi level in the gap. For the Sr vacancy (−), the Al vacancy (3−), a lower form of F on Al (2−), a lower form of F on Al (4−), a lower form of O on Sr (4−), a lower form of O on Al (3−), O on Al (5−) and O on Al (2−) there is only a rough estimate from PBEsol, by which each would pin the Fermi level later. Interstitial F (−) has 2 Sr at 2.47 Å.", "HSE06 often falls short in a gap this wide. DD-RSH-CAM, a hybrid whose exact exchange follows the crystal's screening in r²SCAN, puts the band edges 7.7 eV apart, by our DFT code and without spin–orbit coupling. In oxides that is often 0.5 eV or more too wide. With its edges in place of HSE06's, the same defects would give a p-type limit of 4.61 eV and an n-type limit of 0.60 eV. That can't be trusted across so large a difference, but the limits from HSE06 are probably too hopeful.", "Interstitial F (+), F on Sr (+), F on Al (2+), O on Sr (4+), O on Sr (3+) and O on Al (3+) are left out, since each doesn't hold that charge here, and takes electrons from the valence band or from distant atoms. The F vacancy (−), Sr on F (−), Sr on O (2−), Sr on O (−) and Al on F (3−) are left out, since each doesn't hold that charge here, and gives electrons to the conduction band or to distant atoms. Whether a defect holds a charge was tested only in PBEsol or r²SCAN, so a state that is left out might be held with the Fermi level between r²SCAN's band edge and HSE06's. The n-type limit lies beyond r²SCAN's own band edge, so such a state could pin the Fermi level sooner. One of the runs for F on Al (4−) gave no usable energy, so a cheaper form may have been missed. A hole or an electron in a wide orbital that is made of a band's own states is taken to move with that band's edge from r²SCAN to HSE06. The formation energies above include that change, which is 1.58 eV for O on Sr (2+), 0.79 eV for O on Sr (+, spin 1/2), 0.30 eV for Sr on F (+, spin 1), 0.30 eV for Al on F (2−, spin 1), 0.60 eV for Al on F (4−), 0.60 eV for Al on O (3−) and 0.30 eV for Al on O (2−, spin 3/2)."]}, "run_times": {"this_property": ["Our DFT code, r²SCAN single point (60 atoms, 16 k-points): 46 s on 4 vCPUs (Intel Xeon).", "Our DFT code, HSE06 single point (60 atoms, 2×2×2 k-mesh): 3.4 min on 32 vCPUs (Intel Xeon).", "Our DFT code, r²SCAN single point with band energies (60 atoms, 3×3×3 k-mesh, bands at 4 k-points): 20 s on 16 vCPUs (Intel Xeon).", "Our DFT code, r²SCAN DFPT Γ-point phonons, permittivity and Born charges with their ground state (60 atoms, 16 k-points, further k-points of its own for the field's response): 4.0 min on 16 vCPUs (Intel Xeon).", "pydefect, finite-size charge corrections, 268 runs: 1 to 4 s each on 4 vCPUs, summing to 12 min.", "Our DFT code, r²SCAN DFPT permittivity and Born charges with their ground state (60 atoms, 16 k-points, further k-points of its own for the field's response): 52 s on 16 vCPUs (Intel Xeon).", "Our DFT code, RPA@r²SCAN dielectric matrix at one q-point with its ground state (60 atoms, 1 k-point, 3,893 empty bands, 100 eV screening cutoff): 4.8 min on 16 vCPUs (Intel Xeon).", "Our DFT code, DD-RSH-CAM single point (60 atoms, 2×2×2 k-mesh): 2.7 min on 32 vCPUs (Intel Xeon).", "Its runs, timed or not, include those on the perfect crystal, and any on an element, but not those behind its hull of competing phases."]}}